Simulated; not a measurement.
{"formula": "HfO2", "space_group": "C2/m", "property": "elastic stiffness", "method": {"name": "r²SCAN, from the stresses under strains of about 1% with the atoms relaxed, at 0 K", "program": "dft", "known_error": "In our tests of r²SCAN on semiconductors and insulators without moments, the bulk modulus was typically 6% from the measured one (167 crystals), and the shear modulus 4%, mostly too high (57)."}, "notes": ["The constants are the independent ones, in Voigt's notation, with x along a and y in the plane of a and b.", "The first three moduli are a polycrystal's, as Hill's means of Reuss's and Voigt's bounds, and they give the sound speeds and the Debye temperature. The hydrostatic bulk modulus is a single crystal's, in the limit of zero pressure. The minimum conductivity is Cahill's estimate of what vibrations alone would carry in the same solid fully disordered, at high temperature, and isn't the crystal's.", "An elastically stable crystal can still have unstable vibrations.", "The values leave out spin–orbit coupling.", "The remaining notes are on the crystal's structure and ground state.", "The gap in r²SCAN is typically 20 to 30% too narrow, by our tests."], "structure": {"cell": {"a": 13.132, "b": 3.963, "c": 6.994, "beta": 107.14}, "sites": [["Hf", "4i", 0.101, 0, 0.211], ["Hf", "4i", 0.1932, 0, 0.7876], ["O", "4i", 0.0591, 0, 0.8775], ["O", "4i", 0.1302, 0, 0.5037], ["O", "4i", 0.261, 0, 0.1468], ["O", "4i", 0.3567, 0, 0.7926]], "relaxed_in": "r²SCAN", "starting_structure": "a calculated one from the Alexandria database"}, "values": {"bulk_modulus_GPa": 183, "shear_modulus_GPa": 55.5, "young_modulus_GPa": 151, "poisson_ratio": 0.36, "elastically_stable": true, "elastic_constants_GPa": {"C11": 298, "C12": 130, "C13": 122, "C22": 305, "C23": 93.5, "C33": 362, "C44": 39.2, "C55": 34.1, "C66": 36.2, "C15": -0.9, "C25": -8.7, "C35": -4.7, "C46": -6.6}, "density_g_per_cm3": 8.04, "hydrostatic_bulk_modulus_GPa": 183, "bulk_modulus_bounds_GPa": [183, 184], "shear_modulus_bounds_GPa": [47.8, 63.2], "universal_anisotropy_index": 1.6, "bulk_over_shear_modulus": 3.3, "young_moduli_along_x_y_z_GPa": [222, 241, 305], "linear_compressibilities_along_x_y_z_per_TPa": [1.8, 2.03, 1.64], "longitudinal_sound_speed_km_per_s": 5.66, "transverse_sound_speed_km_per_s": 2.63, "mean_sound_speed_km_per_s": 2.96, "debye_temperature_K": 361, "minimum_lattice_thermal_conductivity_W_per_m_K": 1.0}, "measured": ["Measured on HfO2 (P21/c): Debye temperature 484 K (polycrystal, from elastic constants, from sonic-resonance elastic moduli).", "Measured on HfO2 (phase not stated): Poisson's ratio 0.25 (bulk value).", "Measured on HfO2 (monoclinic, P21/c): Young's modulus 246 GPa (ceramic, 298 K).", "Measured on HfO2 (PbCl2 type, Pnma): bulk modulus 340 GPa.", "Measured on HfO2 (phase not stated): density 10.108 g/cm³ (X-ray diffraction).", "Measured on HfO2 (P21/c): shear modulus 109.2 GPa (powder, sonic resonance at room temperature)."], "ground_state": {"method": "r²SCAN", "program": "dft", "energy_above_hull_meV_per_atom": 82, "magnetic_order": "none"}, "notes_on_the_results": {"notes": ["The remaining notes are on the crystal's structure and ground state.", "The crystal lies 82 meV per atom above another structure of this formula, a measured one (COD 1528988) in space group P2_1/c."]}, "run_times": {"this_property": ["r²SCAN relaxation in a fixed cell for the elastic constants, 9 runs (12 atoms, 120 k-points): from 10 s (3 steps) to 36 s (5 steps) on 16 vCPUs (Intel Xeon), summing to 3.1 min."]}}